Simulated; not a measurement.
{"formula": "C8H4N4O2Pb", "space_group": "C222_1", "property": "Seebeck coefficient against doping and temperature", "of": {"carriers": "holes"}, "method": {"name": "Boltzmann equation at a constant relaxation time, on HSE06's bands with spin–orbit coupling, as our own script fitted them to its levels and r²SCAN's", "program": "The DFT code and BoltzTraP2 26.3.1", "known_error": "In our only tests with gaps over 1 eV in r²SCAN, on three oxides and TiCoSb, whose gaps reach 2.2 eV, it fell short of all 14 measured coefficients, typically by a third. Our checks add no k-points between the lines that a note describes, so a value can occasionally be off by several times what they show, above all where many bands cross near an edge, as in a supercell."}, "notes": ["Each mass is that of one parabolic band with as many holes and the same conductivity or Seebeck coefficient.", "The values without an axis are for grains of all orientations side by side.", "While one sign of carrier conducts, the coefficient depends on how the relaxation time changes with energy, and not on its length. The second set of values has scattering in proportion to the density of states, which in doped crystals missed measurements by more, nearly always falling short, and sometimes had the wrong sign.", "Doping only moves the Fermi level in the static crystal's bands, which is crude at 10²¹ per cm³. Phonon drag and polarons are left out, and whether the crystal can be so doped or so heated isn't calculated.", "The remaining notes are on the crystal's structure and ground state.", "The gap in r²SCAN+rVV10 is typically 20 to 30% too narrow, by our tests."], "caution": "Some of these results are doubtful; see the notes after them.", "structure": {"cell": {"a": 7.006, "b": 17.06, "c": 7.329}, "sites": [["Pb", "4b", 0, 0.0617, 0.25], ["C", "4b", 0, 0.56, 0.25], ["C", "4b", 0, 0.6455, 0.25], ["C", "4b", 0, 0.8087, 0.25], ["C", "4b", 0, 0.8954, 0.25], ["C", "8c", 0.1072, 0.3134, 0.6201], ["C", "8c", 0.1064, 0.2322, 0.62], ["O", "8c", 0.0164, 0.0672, 0.6018], ["N", "8c", 0.092, 0.4407, 0.2617], ["N", "8c", 0.1544, 0.485, 0.7287], ["H", "8c", 0.1837, 0.3456, 0.5154], ["H", "8c", 0.1905, 0.1999, 0.5209]], "relaxed_in": "r²SCAN+rVV10", "starting_structure": "a measured one from the Crystallography Open Database"}, "values": {"net_doping_per_cm3": [1e+18, 1e+19, 1e+20, 1e+21], "seebeck_coefficient_microvolt_per_K": {"300 K": [716, 518, 320, 122], "600 K": [774, 576, 378, 180], "900 K": [824, 625, 427, 233]}, "seebeck_coefficient_with_scattering_by_density_of_states_microvolt_per_K": {"300 K": [682, 483, 285, 86], "600 K": [762, 564, 366, 175], "900 K": [849, 651, 454, 268]}, "seebeck_coefficient_by_axis_microvolt_per_K": {"a": {"300 K": [697, 499, 301, 109], "600 K": [757, 558, 360, 160], "900 K": [792, 594, 395, 196]}, "b": {"300 K": [781, 582, 385, 190], "600 K": [null, null, null, null], "900 K": [null, null, null, null]}, "c": {"300 K": [722, 523, 324, 123], "600 K": [777, 579, 381, 183], "900 K": [833, 635, 437, 244]}}, "conductivity_over_relaxation_time_1e18_per_ohm_m_s": {"300 K": [0.0041, 0.041, 0.4, 3.2], "600 K": [0.0021, 0.021, 0.21, 1.8], "900 K": [0.0016, 0.015, 0.15, 1.4]}, "conductivity_over_relaxation_time_by_axis_1e18_per_ohm_m_s": {"a": {"300 K": [0.0037, 0.037, 0.36, 2.6], "600 K": [0.0017, 0.017, 0.17, 1.4], "900 K": [0.0011, 0.011, 0.11, 0.96]}, "b": {"300 K": [0.00046, 0.0046, 0.046, 0.47], "600 K": [null, null, null, null], "900 K": [null, null, null, null]}, "c": {"300 K": [0.0081, 0.081, 0.8, 6.6], "600 K": [0.0043, 0.043, 0.43, 3.7], "900 K": [0.0032, 0.032, 0.32, 2.9]}}, "fermi_level_below_the_valence_band_top_eV": {"300 K": [-0.17, -0.11, -0.05, 0.02], "600 K": [-0.39, -0.27, -0.15, -0.02], "900 K": [-0.63, -0.45, -0.27, -0.08]}, "conductivity_mass_in_electron_masses": {"300 K": [6.9, 6.9, 7.0, 8.7], "600 K": [13, 13, 13, 15], "900 K": [18, 18, 18, 20]}, "seebeck_mass_in_electron_masses": {"300 K": [5.6, 5.6, 5.5, 4.6], "600 K": [4.4, 4.4, 4.4, 4.0], "900 K": [4.3, 4.3, 4.3, 4.2]}, "highest_power_factor_over_relaxation_time_1e10_W_per_m_K2_s": {"300 K": 6.0, "600 K": 5.9, "900 K": 7.6}, "doping_at_that_power_factor_per_cm3": {"300 K": 4e+20, "600 K": 8e+20, "900 K": 1e+21}, "seebeck_coefficient_at_that_power_factor_microvolt_per_K": {"300 K": 191, "600 K": 199, "900 K": 233}, "gap_of_these_bands_eV": 4.53}, "ground_state": {"method": "r²SCAN+rVV10", "program": "dft", "energy_above_hull_meV_per_atom": 242, "magnetic_order": "none"}, "notes_on_the_results": {"notes": ["The holes are so heavy that they may hop rather than move in bands, which the calculation assumes.", "The bands are r²SCAN's, corrected by a fit to HSE06's own levels at 48 k-points. Near the edges the fit misses a point that is left out of it by about 7 meV, on average.", "The bands have a gap of 4.53 eV, against a gap of 3.68 eV in r²SCAN with spin–orbit coupling.", "Within 0.3 eV of their top, the valence bands have maxima at the zone-boundary point k = (0.5, 0.5, 0.5) (one valley), at the zone-boundary point k = (0.5, 0.5, 0.5) (one valley, 0.04 eV lower), at a point near k = (0, 1, 0.31) (one valley, 0.20 eV lower), at the zone-boundary point k = (0.5, 0.5, 0.5) (one valley, in one spin–orbit branch, 0.23 eV lower) and further off at other points. Here k is in the reciprocal axes of the conventional cell. Valleys with a barrier of under 15 meV between them count as one. Where the coupling parts the spins, a valley that is named for a point may lie beside it. Where two bands cross, the interpolation can make the crossing look like a valley.", "The sums count the calculated bands' states within 1.2 eV of the band edges, with BoltzTraP2's limit on the Fermi function's argument (fd._FD_XMAX) set to 60. For the second set, our script finds the mean squared velocity at each energy in bins of 0.005 meV, on up to eight randomly shifted k-meshes.", "BoltzTraP2 interpolated the bands from 145 k-points that symmetry leaves distinct, and misses further points near the edges by about 3 meV. The crystal's lattice planes lie up to 8.5 Å apart, so each k-point near a band edge was put on a line of 16 across the zone, at right angles to those planes. As a check, the sums were repeated with lines of half as many, and with a Fourier series that is smoother from one line to the next, each time with other random shifts. That changes the given tables of Seebeck coefficients and conductivities by 5% or less, with a coefficient's size taken as at least 86 μV/K and at most 500. Any that it changes by over 5%, or doesn't give, is null, as is an axis's coefficient wherever its conductivity is. So is any mass or power factor that rests on one, or itself changes by over 10%, or whose best doping isn't settled.", "The highest power factor is sought among the dopings of 10¹⁷ to 10²¹ per cm³ that give the coefficient the carriers' own sign, and leave the Fermi level within 0.5 eV of the gap. At 900 K it is still rising at one of those limits.", "The remaining notes are on the crystal's structure and ground state.", "Its volume ends 5% smaller than in the measured structure from which it began."]}, "run_times": {"this_property": ["r²SCAN single point (38 atoms, 24 k-points): 16 s on 4 vCPUs (AMD EPYC).", "r²SCAN single point (38 atoms, 96 k-points): 15 s on 16 vCPUs (AMD EPYC).", "r²SCAN single point with band energies, 4 runs (38 atoms, 24 k-points): from 12 s (bands at 10 k-points) to 24 s (bands at 41 k-points) on 16 vCPUs (AMD EPYC), summing to 72 s.", "r²SCAN+SOC single point with band energies, 5 runs (38 atoms, 24 k-points): from 14 s (bands at 8 k-points) to 4.3 min (bands at 82 k-points) on 16 vCPUs, summing to 6.1 min.", "Gaussian-process model of a hybrid's correction to the bands, 4 runs: 1 to 3 s each on 4 vCPUs (Intel Xeon), summing to 8 s.", "HSE06+SOC single point with band energies, 6 runs (38 atoms, 15 k-points, light settings): from 71 s (bands at 6 k-points) to 6.8 min (bands at 9 k-points) on 32 vCPUs, summing to 19 min.", "r²SCAN+SOC single point with band energies, 2 runs (38 atoms, 24 k-points): 97 s (bands at 48 k-points) and 2.1 min (bands at 49 k-points) on 16 vCPUs (Intel Xeon).", "BoltzTraP2, band interpolation and Boltzmann transport, 3 runs (38 atoms, 34 bands): from 28 s to 36 s (both of those: 145 irreducible k-points) on 4 vCPUs (Intel Xeon), summing to 96 s.", "BoltzTraP2, band interpolation and search for valleys (38 atoms, 34 bands, 54 irreducible k-points): 2 s on 4 vCPUs (Intel Xeon).", "Together these used 13 vCPU-hours."]}}